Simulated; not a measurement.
{"film": "amorphous Al₂O₃", "guest": "Ge", "charge": "+2", "method": "Plane-wave PAW DFT in our DFT code, at Γ, in fixed periodic cells with one added atom of the guest. Many starts were proposed by a learned potential, and r²SCAN found every structure here, with a cutoff of 330 eV, coarse grids and a held total spin. Energies are single points at those structures, with a free spin and the program's search for lower electronic states, in r²SCAN, r²SCAN+rVV10 and PBEsol at 570 eV, and in HSE06 and DD-PBE0 at 510 eV. (The cutoffs are smooth, and the program's warnings quote their upper ends, 10% higher.) Another method may prefer another site, spin or path than r²SCAN's. DD-PBE0 is PBE0 with 1/ε∞ of exact exchange, here 0.36. A full shell with a wide gap was tested for a magnetic state only in r²SCAN. There is no spin–orbit coupling, and no thermal or zero-point term. A cell's highest filled and lowest empty Kohn–Sham levels are given where they lie at the guest, shifted for its images, which can put them outside the gap.", "cells": "The film is modelled by 6 periodic cells, with no surface, which were chosen from 8 for a low energy and a wide gap. First the learned potential PET-MAD-S 1.6 quenched them from the melt at a median rate of about 60 K/ps, with springs to keep hot anions from pairing. r²SCAN, in an earlier build of our DFT code, then aged each by keeping whichever of over 100 local disturbances lowered it, and r²SCAN+rVV10 relaxed it to zero stress. This record uses 4 of them.", "check_against_measurements": "This film and charge haven't been checked. In the method's main check, which it missed, singly charged ions' barriers in SiO₂ and As₂Se₃ were about a quarter too low. Six looser comparisons were from 56% too low to 31% too high, and four disputed or doubtful measurements were missed by factors of 2 to 9.", "known_errors": "Cells' barriers scatter by a median 21% of their mean. A missed chain leaves a barrier too high, and a missed site too low. Searched twice as hard from another seed, 11 barriers under 2.8 eV moved by a mean of 7% (37% at worst). Higher ones are usually too high: 11 moved by a mean of 12% (39% at worst), mostly downwards. The RPA, at r²SCAN's structures, differed from 113 full shells' barriers by a mean of 4%, and VASP's r²SCAN from 14 barriers by 1%. In cells four times as large, 9 barriers at charge +1 moved by a mean of 1.4%, and 3 other saddles weren't found again. Real films have rarer and deeper traps, and other defects, than a few small cells do.", "film_alone": {"atoms_in_a_cell": {"Al": 44, "O": 66}, "density_g_per_cm3": 3.18, "r²SCAN_permittivity_at_Γ_as_a_median_of_three_cells": {"static": 7.99, "optical": 2.79}, "gap_at_Γ_eV": {"r²SCAN": 4.46, "r²SCAN+rVV10": 4.38, "PBEsol": 3.7, "HSE06": 5.53, "DD-PBE0": 7.41}}, "definitions": "A cell's barrier is the highest top on the lowest chain of hops found that takes the guest from its lowest site to a site at least 10 Å away, and counts from the lowest site. The search, in r²SCAN, pulled the guest from the low sites in many directions, ran elastic bands between some of them, converged the saddles that mattered, and relaxed to both sides of each. The other methods were run only at the first site and r²SCAN's one or two highest tops, so they can miss their own highest. It's that atom's own barrier, with no field and no other defect. The charge is the whole cell's, and the barrier has no correction for its images. The film's strain energy is that of its atoms as they stand, with the guest taken away, over the untouched film. Its lasting change compares the last site with the first, each emptied and relaxed. Two of the film's atoms count as bonded up to 0.33 Å over their covalent radii's sum, unless both are Si, Ge, B or P and they share two or more N, O or C neighbours. A bond is listed as broken or made only if their distance also changes by over 0.5 Å, and a metal's contacts with metals, Si or Ge aren't listed.", "this_charge's_mean_energy_over_the_stablest_at_mid-gap_eV": {"r²SCAN": 0.0, "HSE06": 0.0}, "mean_barrier_eV": {"r²SCAN": 4.03, "r²SCAN+rVV10": 4.02, "PBEsol": 3.51, "HSE06": 3.99, "DD-PBE0": 4.13}, "methods_spread_percent_of_r²SCAN's": 15, "methods_agree_on_the_cells'_order": false, "rates": {"about": "log₁₀ of the rate a second of such a move, from each method's mean barrier, with an assumed prefactor of 10¹³ a second, no field, and the film and the charge unchanged. An error of 0.2 eV is 1.5 powers of ten at 400 °C.", "100 °C": {"r²SCAN": -41.4, "r²SCAN+rVV10": -41.3, "PBEsol": -34.4, "HSE06": -40.9, "DD-PBE0": -42.8, "r²SCAN's_slowest_and_fastest_cells": [-55.8, -32.5]}, "400 °C": {"r²SCAN": -17.2, "r²SCAN+rVV10": -17.1, "PBEsol": -13.3, "HSE06": -16.9, "DD-PBE0": -17.9, "r²SCAN's_slowest_and_fastest_cells": [-25.2, -12.2]}}, "by_cell": {"cell 1": {"search": "18 paths that a learned potential proposed, 1153 pulls and 39 bands met 376 sites and 112 converged saddles, in 42,422 force calls, of which the last 9,522 gained little or nothing. It had gone on from a lower site that was found after it first ended.", "barrier_eV": {"r²SCAN": 4.17, "r²SCAN+rVV10": 4.14, "PBEsol": 3.59, "HSE06": 4.18, "DD-PBE0": 4.37}, "r²SCAN": {"lowest_site": {"film's_bonds_changed": {"broken": {"Al–O": 8}, "made": {"Al–O": 6}}, "neighbours_Å": "O 1.85, O 2.00, O 2.05", "guest's_Bader_charge_e": 1.32, "cell's_moment_μB": 0, "highest_filled_level": {"over_the_film's_valence_edge_eV": -0.28, "share_on_the_guest": 0.39}, "film's_strain_energy_eV": 4.1, "atoms_within_3.6_Å_of_the_guest_xyz": "O -0.87 -0.57 -1.53; O 0.73 1.39 -1.23; O -1.52 1.36 -0.17; Al -1.01 1.34 -1.90; O 2.24 -0.71 -1.58; O -1.86 -0.11 2.22; Al -2.72 1.00 1.06; O 1.73 2.23 1.28; O 2.26 -1.53 1.56; Al 1.35 2.85 -0.33; Al -2.30 -1.73 1.39; Al -2.29 -1.66 -1.54; O -3.25 -0.70 0.22; O -0.73 -2.70 1.85; O -2.01 -2.73 -0.14; Al 3.18 -1.34 -0.10; Al 2.59 1.02 -2.07; Al 1.07 -2.80 1.79"}, "highest_top": {"distance_from_the_lowest_site_Å": 2.9, "film's_bonds_changed_since_then": {"broken": {"Al–O": 4}, "made": {"Al–O": 6}}, "neighbours_Å": "O 1.79, O 1.96, O 2.41", "guest's_Bader_charge_e": 1.33, "cell's_moment_μB": 0, "highest_filled_level": {"over_the_film's_valence_edge_eV": 0.58, "share_on_the_guest": 0.32}, "film's_strain_energy_eV": 6.88, "atoms_within_3.6_Å_of_the_guest_xyz": "O -0.27 -0.82 -1.57; O 0.35 -1.78 0.73; O 1.44 1.53 -1.17; O -1.27 1.93 1.15; Al 0.01 -2.52 -0.86; O 1.58 1.46 1.65; O -0.47 -0.31 2.81; Al 0.37 2.62 1.15; Al 0.27 2.10 -2.33; O -1.34 2.34 -1.62; Al 1.16 0.35 2.98; Al -3.06 0.77 0.69; Al 0.15 -2.11 2.51; Al 0.70 -0.93 -3.09; Al 2.91 0.69 -1.68; O -3.36 -0.70 -0.27; O 3.46 0.19 -0.09; O -1.72 -3.00 -0.78"}, "hops": [{"top_eV": 4.06, "neighbours_at_the_top_Å": "O 1.83, O 2.08, O 2.09, O 2.33, Al 2.65", "next_site_eV": 3.76, "neighbours_there_Å": "O 1.85, O 2.09, O 2.27", "guest_moves_Å": 2.7, "film's_largest_move_Å": 1.5, "lesser_sites_passed": 2}, {"top_eV": 4.17, "neighbours_at_the_top_Å": "O 1.79, O 1.96, O 2.41", "next_site_eV": 2.93, "neighbours_there_Å": "O 1.82, O 1.92, O 1.95, Al 2.43", "guest_moves_Å": 1.7, "film's_largest_move_Å": 0.9}, {"top_eV": 3.96, "neighbours_at_the_top_Å": "O 1.92, O 2.07, O 2.10, Al 2.52", "next_site_eV": 2.08, "neighbours_there_Å": "O 1.93, O 2.01, O 2.04, Al 2.87", "guest_moves_Å": 2.8, "film's_largest_move_Å": 2.2, "lesser_sites_passed": 4}, {"top_eV": 3.58, "neighbours_at_the_top_Å": "O 2.04, O 2.26, O 2.29, O 2.38, Al 2.62", "next_site_eV": 1.97, "neighbours_there_Å": "O 1.83, O 1.91, Al 2.78", "guest_moves_Å": 4.3, "film's_largest_move_Å": 0.6, "lesser_sites_passed": 1}, {"top_eV": 3.82, "neighbours_at_the_top_Å": "O 1.95, O 1.95, O 2.29, O 2.44", "next_site_eV": 1.34, "neighbours_there_Å": "O 1.93, O 1.94, O 2.11, Al 2.84", "guest_moves_Å": 6.1, "film's_largest_move_Å": 0.5, "lesser_sites_passed": 3}, {"top_eV": 2.51, "top_is": "the highest point of a pull or a band, as no saddle converged", "neighbours_at_the_top_Å": "O 1.93, O 2.33", "next_site_eV": 1.96, "neighbours_there_Å": "O 1.95, O 2.04, O 2.04", "guest_moves_Å": 1.6, "film's_largest_move_Å": 0.9}], "film's_bonds_changed_at_the_end": {"broken": {"Al–O": 5}, "made": {"Al–O": 8}}, "lasting_change_in_the_film_eV": -0.43}}, "cell 2": {"search": "13 paths that a learned potential proposed, 1734 pulls and 41 bands met 512 sites and 149 converged saddles, in 58,776 force calls, of which the last 8,948 gained little or nothing. It had gone on from a lower site that was found after it first ended.", "barrier_eV": {"r²SCAN": 3.46, "r²SCAN+rVV10": 3.49, "PBEsol": 3.13, "HSE06": 3.4, "DD-PBE0": 3.48}, "r²SCAN": {"lowest_site": {"film's_bonds_changed": {"broken": {"Al–O": 9}, "made": {"Al–O": 10}}, "neighbours_Å": "O 1.90, O 1.90, O 2.08", "guest's_Bader_charge_e": 1.35, "cell's_moment_μB": 0, "film's_strain_energy_eV": 3.99, "atoms_within_3.6_Å_of_the_guest_xyz": "O 0.84 0.97 1.40; O -0.30 -1.72 0.75; O -1.77 0.14 1.08; O 2.24 -1.01 -0.47; Al -2.09 -1.77 0.86; O 2.07 1.94 -0.91; Al -3.03 0.77 -0.06; Al 1.64 2.57 0.74; Al 0.16 1.25 3.02; Al 3.14 0.49 -1.12; Al 0.82 -3.02 1.26; Al 1.92 -2.52 -1.37; O 0.04 3.42 0.77; O -3.36 -1.04 -0.37; O -2.58 2.47 0.14"}, "highest_top": {"distance_from_the_lowest_site_Å": 5.3, "film's_bonds_changed_since_then": {"broken": {"Al–O": 12}, "made": {"Al–O": 14}}, "neighbours_Å": "O 1.83, O 2.07, O 2.14", "guest's_Bader_charge_e": 1.31, "cell's_moment_μB": 0, "lowest_empty_level": {"over_the_film's_valence_edge_eV": 2.97, "share_on_the_guest": 0.5}, "film's_strain_energy_eV": 3.95, "atoms_within_3.6_Å_of_the_guest_xyz": "O -1.51 1.03 -0.08; O 0.39 0.96 -1.80; O -0.97 -1.70 0.86; O 1.18 2.43 -0.05; Al 0.68 -1.93 1.79; Al 2.09 1.38 -1.08; O 2.13 -0.67 1.57; Al -0.71 2.38 -1.16; O 2.66 -0.27 -0.96; Al -2.68 -1.20 0.67; O 0.28 -2.38 -2.05; O -2.69 -1.40 -1.10; Al 1.52 0.46 2.91; O 0.41 -0.99 3.20; Al -2.79 1.64 0.99; Al -1.49 -2.67 -1.70; Al 0.57 0.45 -3.48; O 1.54 -3.12 0.74"}, "hops": [{"top_eV": 2.59, "top_is": "the highest point of a pull or a band, as no saddle converged", "neighbours_at_the_top_Å": "O 1.79, O 1.87, O 1.90", "next_site_eV": 0.01, "neighbours_there_Å": "O 1.89, O 1.99, O 2.17, O 2.25", "guest_moves_Å": 0.1, "film's_largest_move_Å": 0.7}, {"top_eV": 2.98, "neighbours_at_the_top_Å": "O 1.75, O 1.82, Al 2.79, Al 2.80", "next_site_eV": 1.64, "neighbours_there_Å": "O 1.76, O 1.84, O 1.86, Al 2.50", "guest_moves_Å": 3.5, "film's_largest_move_Å": 1.7, "lesser_sites_passed": 5}, {"top_eV": 3.45, "neighbours_at_the_top_Å": "O 1.85, O 1.90, O 2.21, O 2.31, Al 2.68", "next_site_eV": 1.84, "neighbours_there_Å": "O 1.81, O 1.89, O 2.09, O 2.31, Al 2.50", "guest_moves_Å": 1.6, "film's_largest_move_Å": 1.7, "lesser_sites_passed": 3}, {"top_eV": 3.46, "neighbours_at_the_top_Å": "O 1.83, O 2.07, O 2.14", "next_site_eV": 2.11, "neighbours_there_Å": "O 1.86, O 1.94, O 2.03", "guest_moves_Å": 4.7, "film's_largest_move_Å": 1.2, "lesser_sites_passed": 9}, {"top_eV": 3.35, "neighbours_at_the_top_Å": "O 1.80, O 2.10, O 2.21", "next_site_eV": 1.58, "neighbours_there_Å": "O 1.83, O 1.88, O 1.98, Al 2.44", "guest_moves_Å": 2.0, "film's_largest_move_Å": 1.8, "lesser_sites_passed": 1}, {"top_eV": 3.34, "neighbours_at_the_top_Å": "O 1.90, O 2.08, O 2.44, O 2.45", "next_site_eV": 2.17, "neighbours_there_Å": "O 1.79, O 1.94, O 2.00, Al 2.58", "guest_moves_Å": 4.5, "film's_largest_move_Å": 1.6, "lesser_sites_passed": 6}], "film's_bonds_changed_at_the_end": {"broken": {"Al–O": 23}, "made": {"Al–O": 24}}, "lasting_change_in_the_film_eV": 1.56}}, "cell 3": {"search": "8 paths that a learned potential proposed, 1532 pulls and 37 bands met 436 sites and 117 converged saddles, in 52,783 force calls, of which the last 9,158 gained little or nothing. It had gone on from a lower site that was found after it first ended.", "barrier_eV": {"r²SCAN": 3.37, "r²SCAN+rVV10": 3.35, "PBEsol": 3.01, "HSE06": 3.38, "DD-PBE0": 3.58}, "r²SCAN": {"lowest_site": {"film's_bonds_changed": {"broken": {"Al–O": 14}, "made": {"Al–O": 14}}, "neighbours_Å": "O 1.81, O 1.90, O 1.92, Al 2.77", "guest's_Bader_charge_e": 1.32, "cell's_moment_μB": 0, "highest_filled_level": {"over_the_film's_valence_edge_eV": -0.04, "share_on_the_guest": 0.37}, "film's_strain_energy_eV": 4.21, "atoms_within_3.6_Å_of_the_guest_xyz": "O -0.04 1.81 -0.16; O -1.43 -0.49 -1.14; O 1.06 -0.38 -1.55; Al 0.95 -1.62 2.03; Al -0.39 -0.86 -2.63; O 0.18 -2.79 0.78; O -1.46 1.57 2.01; O -0.87 -1.21 2.55; O 1.91 -0.10 2.28; Al -2.97 -0.92 -0.39; Al 1.40 2.67 -0.86; Al -0.15 2.83 1.45; O 2.83 1.57 -0.30; Al 0.69 -3.06 -0.87; Al 3.07 0.45 1.04; Al -1.15 0.36 3.27; O -0.20 -2.63 -2.29; O -0.56 0.88 -3.39; Al 2.27 -0.03 -2.77"}, "highest_top": {"distance_from_the_lowest_site_Å": 4.4, "film's_bonds_changed_since_then": {"broken": {"Al–O": 3}, "made": {"Al–O": 4}}, "neighbours_Å": "O 1.88, O 2.09, O 2.17, O 2.38, O 2.42, Al 2.95", "guest's_Bader_charge_e": 1.3, "cell's_moment_μB": 0, "highest_filled_level": {"over_the_film's_valence_edge_eV": -0.02, "share_on_the_guest": 0.3}, "film's_strain_energy_eV": 5.34, "atoms_within_3.6_Å_of_the_guest_xyz": "O -1.42 -0.79 0.96; O 0.76 0.47 1.89; O 1.30 -1.73 0.15; O -1.68 1.64 -0.40; O -0.83 -1.24 -1.90; Al -2.64 0.53 0.59; Al 1.55 -1.27 2.04; Al 0.88 -1.69 -2.18; O 2.19 -0.53 -1.82; Al -0.50 0.31 -2.86; O 2.18 1.97 -0.11; Al 2.07 1.27 -1.67; Al -0.57 1.14 2.93; O 0.69 1.57 -2.72; Al 1.90 2.14 1.63; Al -1.39 -2.35 1.85; O -2.07 1.50 2.13; Al 3.06 -1.31 -0.27; O 3.11 -0.66 1.39; O -3.34 -0.08 -0.98; O 0.26 -2.44 2.52"}, "hops": [{"top_eV": 2.01, "neighbours_at_the_top_Å": "O 1.75, O 1.87, Al 2.62", "next_site_eV": 1.05, "neighbours_there_Å": "O 1.82, O 1.88, Al 2.89", "guest_moves_Å": 2.2, "film's_largest_move_Å": 0.6, "lesser_sites_passed": 2}, {"top_eV": 2.68, "neighbours_at_the_top_Å": "O 1.85, O 1.86, Al 2.89", "next_site_eV": 1.52, "neighbours_there_Å": "O 1.88, O 1.89, O 1.93, Al 2.88", "guest_moves_Å": 2.3, "film's_largest_move_Å": 0.8, "lesser_sites_passed": 1}, {"top_eV": 3.37, "neighbours_at_the_top_Å": "O 1.88, O 2.09, O 2.17, O 2.38, O 2.42, Al 2.95", "next_site_eV": 1.6, "neighbours_there_Å": "O 1.89, O 1.96, O 2.16, Al 2.85, Al 2.91", "guest_moves_Å": 0.9, "film's_largest_move_Å": 2.0, "lesser_sites_passed": 1}, {"top_eV": 2.19, "neighbours_at_the_top_Å": "O 1.78, O 2.15", "next_site_eV": 1.24, "neighbours_there_Å": "O 1.85, O 2.12, O 2.19, O 2.46, Al 2.99", "guest_moves_Å": 2.3, "film's_largest_move_Å": 0.7, "lesser_sites_passed": 1}, {"top_eV": 3.27, "neighbours_at_the_top_Å": "O 1.93, O 1.93, O 1.97, Al 2.72", "next_site_eV": 1.77, "neighbours_there_Å": "O 1.83, O 1.90, O 1.98, Al 2.99", "guest_moves_Å": 2.5, "film's_largest_move_Å": 2.2, "lesser_sites_passed": 7}, {"top_eV": 2.97, "neighbours_at_the_top_Å": "O 1.79, O 1.81, Al 2.78", "next_site_eV": 2.17, "neighbours_there_Å": "O 1.86, O 2.05, O 2.10", "guest_moves_Å": 2.6, "film's_largest_move_Å": 1.2}], "film's_bonds_changed_at_the_end": {"broken": {"Al–O": 14}, "made": {"Al–O": 20}}, "lasting_change_in_the_film_eV": 0.25}}, "cell 4": {"search": "34 paths that a learned potential proposed, 854 pulls and 28 bands met 405 sites and 126 converged saddles, in 40,503 force calls, of which the last 9,374 gained little or nothing. It had gone on from a lower site that was found after it first ended.", "barrier_eV": {"r²SCAN": 5.1, "r²SCAN+rVV10": 5.09, "PBEsol": 4.3, "HSE06": 5.0, "DD-PBE0": 5.1}, "r²SCAN": {"lowest_site": {"film's_bonds_changed": {"broken": {"Al–O": 15}, "made": {"Al–O": 18}}, "neighbours_Å": "O 1.96, O 1.97, O 2.16", "guest's_Bader_charge_e": 1.38, "cell's_moment_μB": 0, "highest_filled_level": {"over_the_film's_valence_edge_eV": -0.64, "share_on_the_guest": 0.41}, "film's_strain_energy_eV": 3.34, "atoms_within_3.6_Å_of_the_guest_xyz": "O -1.20 1.22 -0.94; O -0.50 -1.03 -1.60; O 2.14 -0.10 -0.30; Al -2.16 0.01 -1.93; O 1.34 0.56 -2.77; O -3.02 0.11 0.97; O -0.06 2.51 2.03; Al 2.67 -0.52 -1.95; Al 0.12 -2.80 -1.91; Al 0.04 -0.46 -3.42; Al 3.35 0.51 0.81"}, "highest_top": {"distance_from_the_lowest_site_Å": 3.8, "film's_bonds_changed_since_then": {"broken": {"Al–O": 14}, "made": {"Al–O": 19}}, "neighbours_Å": "O 1.76, O 1.80, O 2.41, Al 2.52", "guest's_Bader_charge_e": 1.28, "cell's_moment_μB": 0, "highest_filled_level": {"over_the_film's_valence_edge_eV": -0.01, "share_on_the_guest": 0.31}, "lowest_empty_level": {"over_the_film's_valence_edge_eV": 2.8, "share_on_the_guest": 0.53}, "film's_strain_energy_eV": 5.48, "atoms_within_3.6_Å_of_the_guest_xyz": "O 0.19 -1.03 1.42; O 1.69 0.43 -0.46; O -0.62 0.35 -2.30; Al -1.16 1.79 -1.34; O -2.27 1.41 -0.09; Al 1.33 0.99 -2.21; O 0.56 2.50 -1.15; Al -1.18 -0.64 2.49; O 1.23 2.01 1.74; Al 2.16 2.09 0.18; Al 1.78 -1.67 1.79; Al -1.76 -1.03 -2.41; O -2.98 -0.81 -1.12; O -1.32 1.04 2.96; O 2.98 -1.65 0.59; O 2.04 -0.43 -2.89"}, "hops": [{"top_eV": 2.66, "top_is": "the highest point of a pull or a band, as no saddle converged", "neighbours_at_the_top_Å": "O 1.75, O 1.98", "next_site_eV": 0.18, "neighbours_there_Å": "O 1.93, O 1.96, O 2.24", "guest_moves_Å": 0.1, "film's_largest_move_Å": 0.5, "lesser_sites_passed": 1}, {"top_eV": 3.46, "top_is": "the highest point of a pull or a band, as no saddle converged", "neighbours_at_the_top_Å": "O 1.80, O 2.05, O 2.11", "next_site_eV": 1.7, "neighbours_there_Å": "O 1.89, O 2.02, O 2.06", "guest_moves_Å": 2.6, "film's_largest_move_Å": 2.2, "lesser_sites_passed": 7}, {"top_eV": 5.1, "neighbours_at_the_top_Å": "O 1.76, O 1.80, O 2.41, Al 2.52", "next_site_eV": 3.51, "neighbours_there_Å": "O 1.76, O 1.82, O 1.92, Al 2.37", "guest_moves_Å": 2.8, "film's_largest_move_Å": 1.4, "lesser_sites_passed": 1}, {"top_eV": 4.54, "neighbours_at_the_top_Å": "O 1.80, O 1.81, O 2.19, Al 2.54", "next_site_eV": 2.79, "neighbours_there_Å": "O 1.84, O 1.93, O 2.37", "guest_moves_Å": 2.7, "film's_largest_move_Å": 0.9, "lesser_sites_passed": 1}, {"top_eV": 3.62, "top_is": "the highest point of a pull or a band, as no saddle converged", "neighbours_at_the_top_Å": "O 1.85, O 2.06, O 2.45", "next_site_eV": 2.44, "neighbours_there_Å": "O 1.90, O 1.92, O 2.31", "guest_moves_Å": 0.2, "film's_largest_move_Å": 0.6}, {"top_eV": 4.25, "top_is": "the highest point of a pull or a band, as no saddle converged", "neighbours_at_the_top_Å": "O 1.95, O 2.10, O 2.27", "next_site_eV": 1.89, "neighbours_there_Å": "O 1.94, O 1.99, O 2.05", "guest_moves_Å": 3.8, "film's_largest_move_Å": 1.3, "lesser_sites_passed": 1}], "film's_bonds_changed_at_the_end": {"broken": {"Al–O": 16}, "made": {"Al–O": 21}}, "lasting_change_in_the_film_eV": 0.29}}}, "doubts": ["Some of these results are doubtful; see the notes after them."], "notes_on_the_results": {"doubts": ["In cell 2 the guest leaves the film damaged, so a lower way probably exists, which may be a collective one."]}, "run_times": ["further relaxations at one charge, in r²SCAN at the searches' cutoff, in our DFT code, 4 runs (111 atoms): 732 to 1,195 s each on 8 vCPUs (AMD EPYC, Intel Xeon).", "a stretch of the search for hops, in r²SCAN at the searches' cutoff, in our DFT code, 4 runs (111 atoms): 4,729 to 5,450 s each on 8 vCPUs (AMD EPYC).", "searches for saddles and their ends with a learned potential, and not DFT, 16 runs (111 atoms): 187 to 775 s each on one shared H100.", "saddles from proposed paths, in r²SCAN at the searches' cutoff, in our DFT code, 4 runs (111 atoms): 614 to 3,478 s each on 8 vCPUs (AMD EPYC, Intel Xeon).", "a stretch of the search for hops, in r²SCAN at the searches' cutoff, in our DFT code, 8 runs (111 atoms): 585 to 7,635 s each on 16 vCPUs (AMD EPYC, Intel Xeon).", "bands that could complete a lower chain, in r²SCAN at the searches' cutoff, in our DFT code, 9 runs (111 atoms): 17 to 75 s each on one H100.", "a stretch of the search for hops, in r²SCAN at the searches' cutoff, in our DFT code, 16 runs (111 atoms): 245 to 2,116 s each on one H100.", "relaxations of the film with the guest taken out, in r²SCAN at the searches' cutoff, in our DFT code, 8 runs (110 atoms): 120 to 306 s each on 4 vCPUs (AMD EPYC 9755).", "single points in r²SCAN, with the search for lower states, in our DFT code, 20 runs (110 to 111 atoms): 50 to 293 s each on 8 vCPUs (AMD EPYC 9755, AMD EPYC 9845).", "saddles from proposed paths, in r²SCAN at the searches' cutoff, in our DFT code, 4 runs (111 atoms): 53 to 218 s each on one H100.", "single points in r²SCAN, then r²SCAN+rVV10, then PBEsol, with the search for lower states, in our DFT code, 11 runs (111 atoms): 54 to 117 s each on 8 vCPUs (AMD EPYC 9755).", "single points in HSE06, then DD-PBE0, with the search for lower states, in our DFT code, 11 runs (111 atoms): 13 to 27 s each on one H100."]}